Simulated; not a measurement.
{"formula": "SrCuCrTe3", "space_group": "Cmcm", "property": "electric field gradients and quadrupole couplings", "method": {"name": "r²SCAN+rVV10", "program": "dft", "known_error": "In our tests on 74 crystals, none a known magnet or with a U, 83 quadrupole couplings lay typically 10% from the measured ones, but small ones can be far off, and in four salts with nearly degenerate d orbitals Fe's Mössbauer splittings were mostly 1.6 to 3 times too large."}, "notes": ["The gradients are for atoms at rest. Vzz is the tensor's principal value of largest size. A coupling is the size of eQVzz/h, for the isotope's tabulated quadrupole moment Q (Stone, IAEA, INDC(NDS)-0833, 2021). A site's number counts its element's sites in the structure's order.", "Spin–orbit coupling is left out, which can move the gradients at and beside Te. In our tests it moved some heavy elements' by next to nothing, and Bi's in Bi₂Se₃ by over half.", "The gradients are those of the magnetic state, whose order, uneven filling of the orbitals or slight distortion can give a site a gradient or an asymmetry that the structure's symmetry forbids. Where it makes a site's atoms differ, the largest is given. An NQR line leaves out the hyperfine field of that order, which would split it.", "The remaining notes are on the crystal's structure and ground state.", "r²SCAN+rVV10 can give a metal moments that are too large, or that the real one lacks, and can choose the wrong order."], "caution": "Some of these results are doubtful; see the notes after them.", "values": {"sites": {"Sr": {"Vzz_1e21_V_per_m2": -1.05, "asymmetry": 0.38, "isotope": "87Sr", "quadrupole_coupling_size_MHz": 7.75, "highest_NQR_line_MHz": 1.28}, "Cu": {"Vzz_1e21_V_per_m2": 0.82, "asymmetry": 0.4, "Vzz_axis": "along a", "isotope": "63Cu", "quadrupole_coupling_size_MHz": 4.37, "highest_NQR_line_MHz": 2.24}, "Cr": {"Vzz_1e21_V_per_m2": 0.77, "asymmetry": 0.17, "isotope": "53Cr", "quadrupole_coupling_size_MHz": 2.78, "highest_NQR_line_MHz": 1.4}, "Te1": {"Vzz_1e21_V_per_m2": 13.3, "asymmetry": 0.32}, "Te2": {"Vzz_1e21_V_per_m2": -5.69, "asymmetry": 0.86}}}, "structure": {"cell": {"a": 4.19, "b": 13.78, "c": 10.725}, "sites": [["Sr", "4c", 0, 0.2386, 0.25], ["Cu", "4c", 0, 0.5375, 0.25], ["Cr", "4a", 0, 0, 0], ["Te", "4c", 0, 0.9286, 0.25], ["Te", "8f", 0, 0.3675, 0.5425]], "relaxed_in": "r²SCAN+rVV10", "starting_structure": "a calculated one from the Open Quantum Materials Database"}, "ground_state": {"method": "r²SCAN+rVV10", "program": "dft", "energy_above_hull_meV_per_atom": 86, "magnetic_order": "ferromagnetic", "kind_of_order_is_decided_in_this_method": false}, "notes_on_the_results": {"notes": ["By Löwdin's projections, Cu's d orbitals hold 9.81 electrons, and dxy + dx²−y² − (dxz + dyz)/2 − dz² is 0.00, with z along the axis of Vzz. These counts move charge from anions to cations, so they compare only between sites with like neighbours, and to about 0.03 electron. A positive imbalance makes Vzz more positive, but uneven p orbitals, which aren't counted, often outweigh it.", "At Sr, Cr, Te1 and Te2, a coarser mesh of k-points may change the gradient by up to a quarter, or by 0.04 × 10²¹ V/m² where it is small.", "Where the asymmetry is near 1, Vzz's sign and axis say little.", "The remaining notes are on the crystal's structure and ground state.", "The magnetic order is undecided, since the lowest states are too close to rank with confidence."]}, "run_times": {"this_property": ["r²SCAN+rVV10 single point with electric field gradients, 2 runs (12 atoms, spin-polarised): 47 s (288 k-points) and 93 s (600 k-points) on 16 vCPUs (AMD EPYC).", "r²SCAN+rVV10 single point (12 atoms, 288 k-points, spin-polarised): 60 s on 16 vCPUs (AMD EPYC).", "Together these used 53 vCPU-minutes."]}}